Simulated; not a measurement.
{"formula": "SrZn13", "space_group": "Fm-3c", "property": "optical response and colour of a metal", "method": {"name": "r²SCAN", "program": "dft", "known_error": "In our tests on 21 metals, its reflectance near 633 nm missed the measured one by 4 percentage points in the median, but by 19 to 28 in copper, TiN and AuAl₂, and in an earlier test by 38 in VN."}, "notes": ["The spectrum is that of independent particles, without local fields or spin–orbit coupling. The free electrons' damping isn't calculated, but taken as 0.1 eV. The transitions between bands are smeared by 0.1 eV, and their lifetimes, which would smooth peaks and dips, are left out.", "A reflectance is a flat surface's at normal incidence, and the colour is that of its mirror reflection in daylight. They and ε are means over polarisations. The film is free-standing and has that mean ε, and the sunlight is AM1.5G. The sphere is far smaller than the wavelength, and a value for a range is a mean over photon energy.", "The lowest plasmon is taken as the first energy at which ε₁ rises through zero with an ε₂ under 2, or under 5 if that zero is sharp. The strongest peak of energy loss can lie far higher. Over 8 eV ε₁ often grazes zero, so the plasmon can be many eV wide, and another zero could have counted. Its energy hasn't been tested against measurement."], "values": {"unscreened_plasma_energy_of_free_electrons_eV": 3.64, "lowest_plasmon_eV": 11.64, "interband_onset_eV": null, "reflectance_percent": {"450 nm": 71, "550 nm": 69, "633 nm": 69, "650 nm": 69}, "permittivity_at_633_nm": {"ε1": -8.4, "ε2": 44}, "interband_ε2": {"0.5 eV": 42, "0.75 eV": 46, "1 eV": 56, "1.25 eV": 69, "1.5 eV": 52, "2 eV": 43, "3 eV": 20, "5 eV": 3.4}, "plasmonic_quality_−ε1/ε2_at_633_nm": 0.19, "colour_CIELAB": {"L*": 87, "a*": 1, "b*": -1, "C*": 2}, "sunlight_absorbed_by_an_opaque_piece_percent": 32, "daylight_through_a_10_nm_film_percent": 10, "absorption_of_a_small_sphere_in_water_um2_per_um3": {"400 to 700 nm": 7.7, "700 to 1350 nm": 2.4}, "mean_interband_ε2_from_800_to_2500_nm": 54}, "structure": {"cell": {"a": 12.094}, "sites": [["Sr", "8a", 0.25, 0.25, 0.25], ["Zn", "8b", 0, 0, 0], ["Zn", "96i", 0, 0.1198, 0.1791]], "relaxed_in": "r²SCAN", "starting_structure": "a measured one from the Crystallography Open Database"}, "ground_state": {"method": "r²SCAN", "program": "dft", "energy_above_hull_meV_per_atom": 2, "magnetic_order": "none"}, "notes_on_the_results": {"notes": ["The mean ε₁ first rises through zero at 0.50 eV, but with an ε₂ of 52 that is too damped to count as a plasmon. The lowest zero that is sharp, or has little loss, is the plasmon at 11.64 eV.", "Up to 8 eV, the mean ε₂ of the transitions between bands has a local peak of 71 at 1.2 eV. It is already over 1 at 0.3 eV, the lowest energy that is looked at, so no onset is given. A clear window, in which it stays under 1 just above the plasmon, is looked for only where the plasmon lies under 5 eV.", "The absorption of a small sphere of it in water has no strong, clear peak between 0.5 and 5 eV, but rises to 81 μm² per μm³ by 5 eV. The sphere's plasmon needs ε₁ near −3.5 and a small ε₂."]}, "run_times": {"this_property": ["r²SCAN single point with independent-particle optics (28 atoms, 5×5×5 k-mesh, 143 empty bands): 34 min on 4 vCPUs (AMD EPYC)."]}}